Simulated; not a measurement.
{"formula": "ZrN", "space_group": "Fm-3m", "property": "vacancy", "of": {"defect": "N vacancy", "charge": 0}, "method": {"name": "r²SCAN supercell, relaxed in a fixed cell", "program": "dft", "known_error": "In 25 pure metals the vacancy's energy was 0.3 eV from the measured one on average and up to 1.1 eV off; no alloy or metallic compound was checked, and of magnetic compounds only two oxides, whose O vacancies were 0.3 and 0.9 eV too high."}, "notes": ["It is in a supercell of 54 atoms that repeats every 9.7 Å.", "In the compound the chemical potential of N is at most its element's, and wherever it is lower, the vacancy costs less by as much."], "caution": "The crystal's structure or ground state is in some doubt; see the notes after the results.", "values": {"formation_energy_with_its_atom_put_in_its_element_eV": 3.63, "the_same_with_no_atom_moved_eV": 3.73, "element_as": "N₂ molecules", "change_of_net_moment_muB": 0.0}, "structure": {"cell": {"a": 4.586}, "sites": [["Zr", "4a", 0, 0, 0], ["N", "4b", 0.5, 0.5, 0.5]], "relaxed_in": "r²SCAN", "starting_structure": "a measured one from the Crystallography Open Database"}, "ground_state": {"method": "r²SCAN", "program": "dft", "energy_above_hull_meV_per_atom": 0, "magnetic_order": "none"}, "notes_on_the_results": {"notes": ["Relaxing moves the nearest atoms: 6 Zr by 0.04 Å outwards on average.", "A learned potential (PET-OMat) gave DFT its first guess, and found no other low minimum by pushing the atoms around this vacancy.", "The remaining notes are on the crystal's structure and ground state.", "Learned potentials relaxed some other structures of this formula and put them higher, and DFT didn't calculate them, so one may still be lower."]}, "run_times": {"this_property": ["The learned potential PET-OMat, relaxations of a supercell with a vacancy (53 atoms, 1 defect position): 20 s on 16 vCPUs (Intel Xeon).", "r²SCAN relaxation in a fixed cell, 2 runs (3×3×3 k-mesh, 4 steps): 37 s (54 atoms) and 47 s (53 atoms) on 16 vCPUs.", "r²SCAN single point, 3 runs (53 atoms): from 14 s (6×6×6 k-mesh) to 45 s (3×3×3 k-mesh, spin-polarised) on 16 vCPUs (AMD EPYC), summing to 77 s.", "r²SCAN single point, 3 runs: from 1 s (2 atoms, 18×18×18 k-mesh) to 11 s (53 atoms, 3×3×3 k-mesh) on 4 vCPUs (AMD EPYC), summing to 13 s.", "Together these used 49 vCPU-minutes.", "Its runs, timed or not, include those on the perfect crystal, but not any shared ones behind its element's energy."]}}